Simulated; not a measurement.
{"formula": "Zr2TiInN", "space_group": "P4/mmm", "property": "relaxed structure and formation energy", "method": {"name": "r²SCAN", "program": "dft", "known_error": "On compounds other than oxides and halides in our tests, it missed measured formation enthalpies by 0.06 eV per atom and volumes by 1.6% on average. Its competing phases and elements may have used any of our builds. Put on one zero, their energies agreed within 0.13 meV per atom in nine of ten, but about one magnetic run in fifty ended in another state."}, "notes": ["A learned potential took the relaxation's first steps, and DFT finished it. No distortion of lower symmetry was looked for, except any that an order of spins or orbitals brings, so the crystal may be unstable against one.", "The hull is built from a list of measured and predicted phases of these elements, in the same method. Most of those were relaxed by a learned potential and then loosely by DFT, which in a few left the potential's cell as it was.", "In our tests the cohesive energies of 22 transition metals missed by 0.4 eV per atom on average, and a compound carries its elements' errors in proportion.", "The states at the Fermi level are averaged over about 0.1 eV.", "Our list of phases has no other structure of this formula, so none was compared.", "r²SCAN can give a metal moments that are too large, or that the real one lacks, and can choose the wrong order."], "structure": {"cell": {"a": 4.586, "c": 4.084}, "sites": [["Zr", "2e", 0, 0.5, 0.5], ["Ti", "1a", 0, 0, 0], ["In", "1c", 0.5, 0.5, 0], ["N", "1b", 0, 0, 0.5]], "relaxed_in": "r²SCAN", "before_relaxation": {"source": "a calculated one from the Alexandria database", "space_group": "P4/mmm", "cell": {"a": 4.608, "c": 4.092}, "sites": [["Zr", "2e", 0, 0.5, 0.5], ["Ti", "1a", 0, 0, 0], ["In", "1c", 0.5, 0.5, 0], ["N", "1b", 0, 0, 0.5]]}}, "values": {"formation_energy_eV_per_atom": -1.017, "energy_above_hull_meV_per_atom": 37, "cohesive_energy_eV_per_atom": 5.67, "band_gap_eV": 0.0, "states_at_fermi_level_per_eV_per_atom": 0.35, "unenhanced_sommerfeld_coefficient_mJ_per_K2_per_mol_of_atoms": 0.82, "density_g_per_cm3": 6.94, "volume_Å3_per_atom": 17.18, "magnetic_order": "antiferromagnetic", "kind_of_order_is_decided_in_this_method": true, "net_moment_μB_per_formula_unit": 0.0, "dimensions_of_bonding": 3, "is_polar": false, "nearest_neighbours_Å": {"Ti–N": 2.04, "Zr–N": 2.29, "Zr–In": 3.07}, "neighbours": {"Zr": "2 N at 2.29 Å (180° apart), 4 Ti at 3.07 Å, 4 In at 3.07 Å and 4 Zr at 3.24 Å", "Ti": "2 N at 2.04 Å (180° apart), 8 Zr at 3.07 Å and 4 In at 3.24 Å", "In": "8 Zr at 3.07 Å and 4 Ti at 3.24 Å [cuboctahedron]", "N": "2 Ti at 2.04 Å (180° apart) and 4 Zr at 2.29 Å [NTi₂Zr₄ octahedron]"}, "lowest_mixture_of_other_formulas": [{"formula": "Zr3InN", "space_group": "Cmcm", "share_of_atoms": 0.5, "formation_energy_eV_per_atom": -1.06, "structure_is_by_analogy": true}, {"formula": "Ti2N", "space_group": "P4_2/mnm", "share_of_atoms": 0.3, "formation_energy_eV_per_atom": -1.458, "structure_is_from": "the Materials Project"}, {"formula": "ZrIn", "space_group": "P4/mmm", "share_of_atoms": 0.2, "formation_energy_eV_per_atom": -0.434, "structure_is_from": "the Materials Project"}], "energy_above_that_mixture_meV_per_atom": 37}, "notes_on_the_results": {"notes": ["The formation energy is relative to ω-Zr (lower in r²SCAN than its usual form), ω-Ti (lower in r²SCAN than its usual form), tetragonal In and N₂ molecules."]}, "run_times": {"relaxation_and_ground_state": ["The learned potential PET-MAD, first guess at the structure, which DFT may not use (5 atoms): 13 s on 4 vCPUs (AMD EPYC).", "r²SCAN single point, 11 runs: from 6 s (5 atoms, 96 k-points, spin-polarised) to 25 s (10 atoms, 486 k-points, spin-polarised) on 4 vCPUs (AMD EPYC), summing to 2.3 min.", "r²SCAN relaxation (5 atoms, 432 k-points, spin-polarised, 4 steps): 19 s on 4 vCPUs (AMD EPYC).", "r²SCAN relaxation (10 atoms, 486 k-points, spin-polarised, 4 steps): 21 s on 16 vCPUs (AMD EPYC).", "r²SCAN single point with band energies (10 atoms, 486 k-points, bands at 144 k-points, spin-polarised): 16 s on 16 vCPUs (AMD EPYC).", "Together these used 21 vCPU-minutes."]}}